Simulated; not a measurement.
{"subject": "A step of wet etching: the Si–C bond of Si(NH₂)₃–CH₂SiH₃, attacked in water by F⁻, with 3 further water molecules", "context": "The cluster is a free molecule that stands for one site of SiCN, with no lattice to hold it. The etchant is met in ammonium fluoride and buffered HF. Clusters and etchants are crossed systematically, so this needn't be a workable etch, and one step's rate isn't a film's etch rate.", "cluster_smiles": "N[Si:1](N)(N)[CH2:2][SiH3]", "etchant_smiles": "[F-:3]", "numbered_atoms": "1 is the centre, 2 leaves it, and 3 or an atom like it attacks. Protons on N, O, S and halogens are free to move, so the names are of the starting forms.", "total_charge": -1, "method": {"search": "A learned potential (OrbMol-v2), with a correction for the solvent that we fitted to DFT, searched at random for the complexes, intermediates and saddles, with protons passing directly or by way of the other molecules. It kept only paths on which the named etchant breaks the named bond, though a water may bind the centre too, and which leave the cluster's other bonds whole. So an attack by another of the molecules, on another bond or on a capping group may be faster. Most of that search ran on a quicker network that we taught to copy the potential, which then refined the lowest. All structures are closed shells, so no path by way of radicals, or of the solid's own electrons and holes, was searched.", "structures_and_vibrations": "B3LYP-D4 in PySCF, in a C-PCM continuum of water with SMD's radii (but at least 2 Å for metals), then converged the lowest candidates, followed each saddle downhill to both its ends by relaxations in short steps, and gave the vibrations, by differences of its forces. Its basis is def2-SVP on H to F, and def2-TZVP on heavier atoms without the main groups' f functions, with diffuse functions on N, chalcogens and halogens. Every structure, vibration and energy here is from DFT or beyond. ", "energies": "Final energies are single points by PySCF, in the def2-TZVPD basis with density fitting, in SMD's continuum of water at 25 °C, with SMD18's radii for Br and I and at least 2 Å for each metal. Elements past Kr have def2's scalar-relativistic core potentials, and there is no other relativity, no spin–orbit coupling and no counterpoise correction. The second continuum is C-PCM, with 1.2 times the van der Waals radii (1.32 Å for H, and at least 2.4 Å for metals) and no surface tensions. The values in a vacuum are on the same structures. There most ions with two or more negative charges don't bind their last electrons, which only the basis holds in. CCSD(T) is a composite estimate of its basis limit in a vacuum, with ωB97M-V's solvation energy added: Hartree–Fock in quadruple zeta, MP2's correlation extrapolated from triple and quadruple zeta (both by PySCF), and Psi4's DLPNO-CCSD(T) less its local MP2 in triple zeta, with its normal cut-offs, but for a tight one on pairs and looser ones on triples. The bases are jun-cc-pV(n+d)Z for H, B to F and Al to Cl, cc-pwCVnZ for the d block, and aug-cc-pwCVnZ less its highest diffuse shell for the heavier p block, with core potentials from Cu on. The d block's outer cores and the heavier p block's d shells are correlated, and other cores are frozen. On 14 small reactions of ours, the local approximation was 0.014 eV (0.6% of their mean size) from canonical CCSD(T) on average, and at most 0.04 eV (3%), and bound every complex a little too weakly.", "charges_and_bond_orders": "Charges, Wiberg's bond orders (both in intrinsic atomic orbitals) and frontier levels are ωB97M-V's in SMD. Atoms are numbered by their lines in that point's own structure, and angles are in degrees.", "free_energies": "A free energy adds to each method's energy the zero-point and thermal terms of a rigid rotor and harmonic oscillator, with Grimme's free-rotor entropy for soft modes, at 1 mol/L. Each state is the lowest arrangement that was found for it, with no symmetry number or entropy of conformers, so values are for one bond. Changes of conformer and of hydrogen bonds, the moves of protons away from an intermediate's centre or within the reactants' and products' complexes, and a metal's uptake of water are all taken to be fast.", "barriers_and_rates": "The barrier is the largest rise in free energy along the path, from the separate reactants, their complex, or any intermediate that is reached before that rise's top. B3LYP-D4, with estimated thermal terms, judges which minima off the path are so reached. But where such a minimum seemed deep enough to raise the barrier, and its way in lay within about 30 kJ/mol of that top, ωB97M-V at 25 °C settles it for all methods. Every method's barrier is along the path that is lowest by ωB97M-V, which needn't be its own lowest. Rates are Eyring's, with no tunnelling or recrossing. The continuum is that of pure water at 25 °C at every temperature, which is a rough stand-in for a hot or concentrated bath, and its own entropy is counted in the energy. Bringing molecules together costs a gas's entropy here, so a barrier from the separate reactants probably grows too fast with temperature, by roughly 15 kJ/mol in 100 K, and these rates give no reliable activation energy."}, "known_errors": "These calculations missed their check against measurements, in every method. On 31 measured rates of molecules in water, ωB97M-V's barriers are 13 kJ/mol (17%) off on average, which is over a hundredfold in rate. It orders 49 of 53 clearly different pairs of molecules' rates rightly, but its differences are about as far off as the measured ones are large. Against 19 etch rates of Si, Ge and their compounds, each taken as one site's barrier, it's 27 kJ/mol (30%) off, and orders only 16 of 21 clear pairs rightly, so it doesn't predict selectivities. Its 22 activation energies are 30 kJ/mol (51%) too low on average. No molecule tested an oxidation, fluoride's attack on Si, or any bond of Si or Ge but Si–O, and nothing tested HfO₂, ZrO₂, a low-k film or any III–V compound but AlN. In our own tests, three new searches in place of the one, with an earlier and less thorough way of following them up, moved 102 barriers by 4 kJ/mol (6%) on average, 13 of them by over 10, and by at most 26. Converging and vibrating the structures again in a triple-zeta basis on every atom moved 21 smaller cases' barriers by 1.2 kJ/mol (1.4%) on average, and by at most 4. The forces leave out the grid's response. Adding it, on a finer grid, moved 34 structures' free energies by 0.3 kJ/mol on average (0.4% of a typical barrier), and by at most 3.", "separate_reactants": {"about": "The zero of every level is the cluster alone at 1 mol/L, and the etchant together with its waters at 1 mol/L, each in the continuum.", "cluster": {"centre": "Si2", "centre's_charge": 1.68, "centre's_neighbours": [{"atoms": "Si2–C5", "group": "CH₂(Si), which leaves", "length_ang": 1.873, "bond_order": 0.75, "charge": -1.12}, {"atoms": "Si2–N1", "group": "NH₂", "length_ang": 1.722, "bond_order": 0.82, "charge": -1.05, "hydrogen_bonds_accepted": 0, "angle_from_the_leaving_atom": 118}, {"atoms": "Si2–N3", "group": "NH₂", "length_ang": 1.729, "bond_order": 0.81, "charge": -1.05, "hydrogen_bonds_accepted": 0, "angle_from_the_leaving_atom": 106}, {"atoms": "Si2–N4", "group": "NH₂", "length_ang": 1.729, "bond_order": 0.8, "charge": -1.05, "hydrogen_bonds_accepted": 0, "angle_from_the_leaving_atom": 106}], "highest_filled_eV": -9.201, "lowest_empty_eV": 0.917}, "etchant_with_its_waters": {"molecules": "F⁻ + 3 H₂O", "highest_filled_eV": -11.043, "imaginary_modes_counted_as_real_per_cm": ["44i"]}}, "mechanism": "associative: the centre takes a new group, and the bond breaks afterwards", "lowest_path_found": [{"point": "the reactants' complex", "molecules": "Si₂CH₁₁N₃ + F⁻ + 3 H₂O", "free_energy_at_25_C_kJ_per_mol": {"ωB97M-V": 28.6, "PBE0-D3(BJ)": 23.0, "r²SCAN-D4": 20.5, "LC-ωPBE-D3(BJ)": 30.2, "CCSD(T)": 29.7, "ωB97M-V in C-PCM": 35.8}, "energy_without_thermal_terms_by_ωB97M-V_kJ_per_mol": -40.9, "centre": "Si2", "centre's_charge": 1.69, "centre's_neighbours": [{"atoms": "Si2–C5", "group": "CH₂(Si), which leaves", "length_ang": 1.871, "bond_order": 0.77, "charge": -1.12}, {"atoms": "Si2–N1", "group": "NH₂", "length_ang": 1.71, "bond_order": 0.85, "charge": -1.05, "hydrogen_bonds_accepted": 0, "angle_from_the_leaving_atom": 107}, {"atoms": "Si2–N3", "group": "NH₂", "length_ang": 1.74, "bond_order": 0.77, "charge": -1.01, "hydrogen_bonds_accepted": 1, "angle_from_the_leaving_atom": 114}, {"atoms": "Si2–N4", "group": "NH₂", "length_ang": 1.747, "bond_order": 0.76, "charge": -1.01, "hydrogen_bonds_accepted": 1, "angle_from_the_leaving_atom": 112}]}, {"point": "saddle 1", "what": "Between the two ends of its descents, Si2–F7 forms.", "unstable_mode_per_cm": "146i", "that_mode_mostly_changes": ["Si2–F7"], "free_energy_at_25_C_kJ_per_mol": {"ωB97M-V": 72.7, "PBE0-D3(BJ)": 73.2, "r²SCAN-D4": 65.1, "LC-ωPBE-D3(BJ)": 79.5, "CCSD(T)": 78.5, "ωB97M-V in C-PCM": 74.6}, "energy_without_thermal_terms_by_ωB97M-V_kJ_per_mol": -9.6, "centre": "Si2", "centre's_charge": 1.66, "centre's_neighbours": [{"atoms": "Si2–C5", "group": "CH₂(Si), which leaves", "length_ang": 1.906, "bond_order": 0.73, "charge": -1.11}, {"atoms": "Si2–N1", "group": "NH₂", "length_ang": 1.759, "bond_order": 0.74, "charge": -0.99, "hydrogen_bonds_accepted": 1, "angle_from_the_leaving_atom": 101}, {"atoms": "Si2–N3", "group": "NH₂", "length_ang": 1.763, "bond_order": 0.73, "charge": -0.99, "hydrogen_bonds_accepted": 1, "angle_from_the_leaving_atom": 101}, {"atoms": "Si2–N4", "group": "NH₂", "length_ang": 1.735, "bond_order": 0.82, "charge": -1.04, "hydrogen_bonds_accepted": 0, "angle_from_the_leaving_atom": 101}, {"atoms": "Si2–F7", "group": "F", "length_ang": 2.293, "bond_order": 0.18, "charge": -0.74, "hydrogen_bonds_accepted": 1, "angle_from_the_leaving_atom": 179}]}, {"point": "intermediate 1", "what": "an adduct", "molecules": "Si₂CH₁₁N₃F⁻ + 3 H₂O", "free_energy_at_25_C_kJ_per_mol": {"ωB97M-V": 62.4, "PBE0-D3(BJ)": 57.7, "r²SCAN-D4": 49.4, "LC-ωPBE-D3(BJ)": 68.2, "CCSD(T)": 62.6, "ωB97M-V in C-PCM": 60.6}, "energy_without_thermal_terms_by_ωB97M-V_kJ_per_mol": -23.9, "centre": "Si2", "centre's_charge": 1.69, "centre's_neighbours": [{"atoms": "Si2–C5", "group": "CH₂(Si), which leaves", "length_ang": 1.907, "bond_order": 0.71, "charge": -1.1}, {"atoms": "Si2–N1", "group": "NH₂", "length_ang": 1.778, "bond_order": 0.72, "charge": -0.99, "hydrogen_bonds_accepted": 1, "angle_from_the_leaving_atom": 118}, {"atoms": "Si2–N3", "group": "NH₂", "length_ang": 1.872, "bond_order": 0.57, "charge": -0.99, "hydrogen_bonds_accepted": 1, "angle_from_the_leaving_atom": 97}, {"atoms": "Si2–N4", "group": "NH₂", "length_ang": 1.772, "bond_order": 0.74, "charge": -0.98, "hydrogen_bonds_accepted": 1, "angle_from_the_leaving_atom": 118}, {"atoms": "Si2–F7", "group": "F", "length_ang": 1.807, "bond_order": 0.41, "charge": -0.7, "hydrogen_bonds_accepted": 0, "angle_from_the_leaving_atom": 90}]}, {"point": "saddle 2", "what": "Between the two ends of its descents, Si2–C5 breaks and H25 moves from O9 to C5.", "unstable_mode_per_cm": "172i", "that_mode_mostly_changes": ["Si2–C5"], "free_energy_at_25_C_kJ_per_mol": {"ωB97M-V": 144.9, "PBE0-D3(BJ)": 146.7, "r²SCAN-D4": 136.8, "LC-ωPBE-D3(BJ)": 162.6, "CCSD(T)": 148.9, "ωB97M-V in C-PCM": 147.6}, "energy_without_thermal_terms_by_ωB97M-V_kJ_per_mol": 81.0, "centre": "Si2", "centre's_charge": 1.83, "centre's_neighbours": [{"atoms": "Si2–C5", "group": "CH₂(Si), which leaves", "length_ang": 3.032, "bond_order": 0.11, "charge": -1.24}, {"atoms": "Si2–N1", "group": "NH₂", "length_ang": 1.732, "bond_order": 0.76, "charge": -1.01, "hydrogen_bonds_accepted": 1, "angle_from_the_leaving_atom": 79}, {"atoms": "Si2–N3", "group": "NH₂", "length_ang": 1.732, "bond_order": 0.75, "charge": -1.01, "hydrogen_bonds_accepted": 1, "angle_from_the_leaving_atom": 84}, {"atoms": "Si2–N4", "group": "NH₂", "length_ang": 1.71, "bond_order": 0.83, "charge": -1.04, "hydrogen_bonds_accepted": 0, "angle_from_the_leaving_atom": 79}, {"atoms": "Si2–F7", "group": "F", "length_ang": 1.651, "bond_order": 0.57, "charge": -0.62, "hydrogen_bonds_accepted": 0, "angle_from_the_leaving_atom": 178}]}, {"point": "the products' complex", "molecules": "SiH₈N₃OF + SiCH₆ + OH⁻ + H₂O", "free_energy_at_25_C_kJ_per_mol": {"ωB97M-V": -43.9, "PBE0-D3(BJ)": -34.0, "r²SCAN-D4": -54.8, "LC-ωPBE-D3(BJ)": -32.9, "CCSD(T)": -41.6, "ωB97M-V in C-PCM": -37.4}, "energy_without_thermal_terms_by_ωB97M-V_kJ_per_mol": -117.1, "centre": "Si2", "centre's_charge": 1.8, "centre's_neighbours": [{"atoms": "Si2–C5", "group": "CH₃(Si), which leaves", "length_ang": 4.335, "bond_order": 0, "charge": -0.88}, {"atoms": "Si2–N1", "group": "NH₂", "length_ang": 1.757, "bond_order": 0.72, "charge": -1.02, "hydrogen_bonds_accepted": 1}, {"atoms": "Si2–N3", "group": "NH₃", "length_ang": 2.06, "bond_order": 0.37, "charge": -0.78, "hydrogen_bonds_accepted": 0}, {"atoms": "Si2–N4", "group": "NH₂", "length_ang": 1.725, "bond_order": 0.8, "charge": -1.05, "hydrogen_bonds_accepted": 0}, {"atoms": "Si2–F7", "group": "F", "length_ang": 1.716, "bond_order": 0.48, "charge": -0.66, "hydrogen_bonds_accepted": 0}, {"atoms": "Si2–O8", "group": "OH", "length_ang": 1.664, "bond_order": 0.73, "charge": -0.98, "hydrogen_bonds_accepted": 0}], "imaginary_modes_counted_as_real_per_cm": ["69i"]}], "barrier": {"at_25_C_kJ_per_mol": {"ωB97M-V": 144.9, "PBE0-D3(BJ)": 146.7, "r²SCAN-D4": 136.8, "LC-ωPBE-D3(BJ)": 162.6, "CCSD(T)": 148.9, "ωB97M-V in C-PCM": 147.6}, "range_over_the_methods_kJ_per_mol": 25.8, "that_range_as_percent_of_ωB97M-V's_barrier": 18, "by_ωB97M-V_it_runs": "from the separate reactants to saddle 2", "its_parts_by_ωB97M-V_kJ_per_mol": {"energy_in_a_vacuum": 21.3, "the_continuum": 59.7, "zero_point_energy": 7.1, "thermal_enthalpy": -2.4, "minus_T_times_entropy": 59.2}, "the_same_rise_by_the_structures'_B3LYP-D4_kJ_per_mol": 170.6}, "rates": [{"celsius": 25, "barrier_by_ωB97M-V_kJ_per_mol": 144.9, "log10_of_the_rate_per_second_with_1_mol_per_L_of_etchant": {"ωB97M-V": -12.6, "PBE0-D3(BJ)": -12.9, "r²SCAN-D4": -11.2, "LC-ωPBE-D3(BJ)": -15.7, "CCSD(T)": -13.3, "ωB97M-V in C-PCM": -13.1}, "log10_of_the_dilute_rate_constant_from_the_separate_reactants_by_ωB97M-V_L_per_mol_s": -12.6}, {"celsius": 80, "barrier_by_ωB97M-V_kJ_per_mol": 155.8, "log10_of_the_rate_per_second_with_1_mol_per_L_of_etchant": {"ωB97M-V": -10.2, "PBE0-D3(BJ)": -10.4, "r²SCAN-D4": -9.0, "LC-ωPBE-D3(BJ)": -12.8, "CCSD(T)": -10.8, "ωB97M-V in C-PCM": -10.6}}], "other_minima": [{"point": "intermediate 2", "what": "an adduct", "molecules": "Si₂CH₁₃N₃O + F⁻ + 2 H₂O", "free_energy_at_25_C_kJ_per_mol": {"ωB97M-V": 24.0, "PBE0-D3(BJ)": 24.6, "r²SCAN-D4": 17.7, "LC-ωPBE-D3(BJ)": 26.5, "CCSD(T)": 27.1, "ωB97M-V in C-PCM": 29.0}, "energy_without_thermal_terms_by_ωB97M-V_kJ_per_mol": -57.7, "centre": "Si2", "centre's_charge": 1.67, "centre's_neighbours": [{"atoms": "Si2–C5", "group": "CH₂(Si), which leaves", "length_ang": 1.898, "bond_order": 0.72, "charge": -1.11}, {"atoms": "Si2–N1", "group": "NH₃", "length_ang": 2.123, "bond_order": 0.35, "charge": -0.78, "hydrogen_bonds_accepted": 0, "angle_from_the_leaving_atom": 87}, {"atoms": "Si2–N3", "group": "NH₂", "length_ang": 1.732, "bond_order": 0.8, "charge": -1.04, "hydrogen_bonds_accepted": 0, "angle_from_the_leaving_atom": 119}, {"atoms": "Si2–N4", "group": "NH₂", "length_ang": 1.765, "bond_order": 0.73, "charge": -1.0, "hydrogen_bonds_accepted": 1, "angle_from_the_leaving_atom": 117}, {"atoms": "Si2–O8", "group": "OH", "length_ang": 1.758, "bond_order": 0.58, "charge": -0.97, "hydrogen_bonds_accepted": 0, "angle_from_the_leaving_atom": 97}], "imaginary_modes_counted_as_real_per_cm": ["14i"]}], "net_reaction": {"about": "That bond's reaction with the neutral reagent, between separate molecules in the continuum with no explicit water, each at 1 mol/L but for water, which is pure. Against eight measured equilibria, ωB97M-V's net reactions are 28 kJ/mol (109%) too favourable for the four in which HF replaces a borate's OH, and 6 (47%) off on average for the rest. Against the NBS tables (Wagman et al., J. Phys. Chem. Ref. Data 11, Suppl. 2, 1982), ωB97M-V in SMD hydrates a lone HF 14 kJ/mol (43%) too weakly, and a water 4 kJ/mol (16%) too strongly, which by itself makes the side with HF too high.", "smiles": "F + N[Si](N)(N)C[SiH3] >> C[SiH3] + N[Si](N)(N)F", "free_energy_at_25_C_kJ_per_mol": {"ωB97M-V": -148.0, "PBE0-D3(BJ)": -139.4, "r²SCAN-D4": -152.6, "LC-ωPBE-D3(BJ)": -141.3, "CCSD(T)": -145.9, "ωB97M-V in C-PCM": -149.8}, "energy_without_thermal_terms_by_ωB97M-V_kJ_per_mol": -137.7}, "other_saddles_or_held_points": {"about": "These are the structures' own B3LYP-D4 energies, with no thermal terms, above the reactants' complex. None is on the paths above.", "list": [{"between": ["intermediate 2", "an adduct"], "is_a_saddle": true, "energy_kJ_per_mol": 35.2, "changing_bonds_ang": ["N–H 1.30", "O–H 1.22"]}, {"between": ["the reactants' complex", "intermediate 2"], "is_a_saddle": true, "energy_kJ_per_mol": 79.1, "changing_bonds_ang": ["Si–O 2.60"]}, {"between": ["intermediate 1", "an adduct"], "is_a_saddle": true, "energy_kJ_per_mol": 117.0, "changing_bonds_ang": ["Si–O 2.58"]}, {"between": ["an adduct", "an adduct"], "is_a_saddle": true, "energy_kJ_per_mol": 122.6, "changing_bonds_ang": ["N–H 1.09", "Si–O 3.32"]}, {"between": ["the products' complex", "an intermediate with the bond broken and a new group on the centre"], "is_a_saddle": true, "energy_kJ_per_mol": 124.6, "changing_bonds_ang": ["C–H 1.57", "O–H 1.14"]}, {"between": ["the products' complex", "an adduct"], "is_a_saddle": true, "energy_kJ_per_mol": 146.4, "changing_bonds_ang": ["Si–N 2.02", "Si–C 2.83", "C–H 1.98"]}, {"between": ["the products' complex", "an adduct"], "is_a_saddle": true, "energy_kJ_per_mol": 155.5, "changing_bonds_ang": ["Si–C 2.95", "C–H 1.93"]}, {"between": ["intermediate 1", "an intermediate with the bond broken and a new group on the centre"], "is_a_saddle": true, "energy_kJ_per_mol": 162.7, "changing_bonds_ang": ["Si–C 3.03"]}]}, "starts_in_the_search": 7615, "series": ["Si(NH₂)₃ bound to SiH₃ through a bridge, in which what changes is the bridge", "Si(NH₂)₃–CH₂SiH₃ with each etchant"], "structures_ang": {"the separate cluster": ["N -0.856 1.865 0.237", "Si 0.164 0.522 0.582", "N 0.233 0.484 2.309", "N 1.589 0.833 -0.347", "C -0.424 -1.177 0.057", "Si -0.552 -1.475 -1.781", "H -0.961 2.188 -0.722", "H -1.723 1.988 0.754", "H 0.598 -0.347 2.770", "H 0.529 1.319 2.814", "H 2.253 0.076 -0.503", "H 2.091 1.709 -0.211", "H 0.251 -1.943 0.482", "H -1.416 -1.349 0.510", "H -1.287 -2.736 -2.080", "H -1.280 -0.370 -2.463", "H 0.791 -1.588 -2.408"], "the reactants' complex": ["N 0.574 -0.720 -0.212", "Si -0.688 -0.030 0.713", "N -0.451 1.694 0.729", "N -2.258 -0.190 -0.037", "C -0.623 -0.834 2.402", "Si 1.028 -0.807 3.277", "F 0.697 0.190 -3.077", "O -1.914 -0.211 -2.892", "O 3.057 -0.859 -2.950", "O 0.370 2.538 -1.904", "H 0.668 -0.490 -1.205", "H 0.901 -1.663 -0.015", "H 0.374 2.025 1.230", "H -1.248 2.264 1.016", "H -2.951 0.520 0.206", "H -2.702 -1.105 0.061", "H -1.367 -0.328 3.043", "H -0.948 -1.887 2.312", "H 1.606 0.564 3.293", "H 0.906 -1.255 4.692", "H 2.005 -1.705 2.607", "H -2.052 -0.174 -1.913", "H -0.938 -0.081 -3.000", "H 3.234 -0.950 -2.002", "H 2.146 -0.453 -2.997", "H 0.056 2.272 -1.005", "H 0.517 1.675 -2.369"], "saddle 1": ["N -0.095 -0.409 -1.537", "Si 0.693 0.817 -0.552", "N 0.902 0.359 1.137", "N 1.945 1.801 -1.242", "C -0.713 2.095 -0.398", "Si -2.286 1.585 0.455", "F 2.369 -0.737 -0.732", "O -0.765 -1.450 2.375", "O -1.177 -2.566 -0.150", "O 1.665 -3.137 -0.101", "H 0.548 -0.967 -2.096", "H -0.825 -0.041 -2.148", "H 1.807 -0.074 1.317", "H 0.798 1.153 1.771", "H 1.668 2.620 -1.778", "H 2.748 1.339 -1.659", "H -0.980 2.440 -1.414", "H -0.327 2.983 0.136", "H -2.866 0.340 -0.118", "H -2.074 1.351 1.908", "H -3.342 2.634 0.345", "H -0.168 -2.024 2.877", "H -0.159 -0.789 1.911", "H -0.850 -1.760 -0.647", "H -1.152 -2.271 0.787", "H 0.688 -3.085 -0.106", "H 1.950 -2.206 -0.341"], "intermediate 1": ["N 0.410 0.182 -1.359", "Si 0.444 0.451 0.398", "N -0.326 -1.234 0.664", "N -0.876 1.220 1.295", "C 2.076 0.115 1.327", "Si 3.384 -0.657 0.255", "F 0.999 2.125 0.006", "O -2.214 0.274 -2.328", "O -2.784 2.306 -0.457", "O -2.805 -1.516 -0.291", "H 0.517 -0.781 -1.676", "H -2.565 -0.415 -1.717", "H 0.229 -1.984 0.245", "H 1.018 0.782 -1.913", "H -2.706 1.692 -1.219", "H -0.639 2.097 1.755", "H 2.493 1.050 1.737", "H 1.896 -0.569 2.174", "H 4.627 -0.990 1.011", "H 3.793 0.245 -0.856", "H 2.913 -1.929 -0.361", "H -1.396 0.632 1.944", "H -0.375 -1.472 1.658", "H -2.118 1.927 0.184", "H -2.898 -2.452 -0.520", "H -1.840 -1.423 0.083", "H -1.257 0.327 -2.038"], "saddle 2": ["N -0.838 0.995 1.809", "Si 0.163 -0.338 1.335", "N -0.412 -1.324 0.032", "N 1.854 -0.149 1.497", "C 0.740 1.662 -0.869", "Si 1.667 0.824 -2.184", "F -0.141 -1.377 2.583", "O 1.466 -3.350 -0.483", "O -2.062 1.117 -1.509", "O -3.443 0.508 0.954", "H -0.803 1.221 2.806", "H -0.677 1.842 1.266", "H -0.516 -0.836 -0.855", "H -1.284 -1.818 0.232", "H 2.351 0.464 0.857", "H 2.396 -0.998 1.654", "H 0.236 2.565 -1.268", "H 1.396 2.010 -0.052", "H 2.428 -0.363 -1.676", "H 2.711 1.559 -2.999", "H 0.754 0.284 -3.246", "H 1.090 -4.151 -0.089", "H 0.793 -2.639 -0.293", "H -2.596 0.877 -0.725", "H -1.127 1.218 -1.158", "H -3.612 -0.443 1.030", "H -2.534 0.639 1.350"], "the products' complex": ["N -0.430 -1.848 -0.140", "Si -1.348 -0.631 0.733", "N -2.492 -0.426 -0.968", "N -2.809 -0.976 1.582", "C 2.946 -0.075 0.951", "Si 2.939 1.786 0.791", "F -0.413 -0.836 2.157", "O -0.840 0.941 0.526", "O 0.999 -0.410 -2.190", "O -0.687 1.621 -1.985", "H -0.931 -2.453 -0.788", "H 0.607 -0.955 -1.464", "H -1.966 0.106 -1.676", "H 0.178 -2.426 0.437", "H -2.811 -1.135 2.585", "H -3.746 -0.901 1.200", "H 3.537 -0.533 0.142", "H 1.920 -0.466 0.899", "H 2.366 2.222 -0.508", "H 2.140 2.414 1.877", "H 4.322 2.332 0.880", "H 3.385 -0.377 1.916", "H -2.801 -1.305 -1.391", "H 0.419 0.415 -2.175", "H -0.365 2.513 -2.179", "H -3.336 0.122 -0.782", "H -0.783 1.282 -0.430"], "intermediate 2": ["N 0.489 -0.986 0.821", "Si -0.742 0.614 0.163", "N 0.353 0.684 -1.178", "N -2.057 -0.559 0.266", "C -0.279 1.518 1.767", "Si 1.284 2.520 1.626", "F 0.722 -3.087 -1.074", "O -1.726 1.892 -0.537", "O 2.472 -1.675 -2.294", "O -1.678 -2.404 -1.878", "H 1.451 -0.669 0.969", "H 0.176 -1.365 1.718", "H 1.020 -0.042 -1.421", "H 0.540 -1.779 0.154", "H -2.997 -0.169 0.230", "H -2.024 -1.268 0.997", "H -1.091 2.214 2.042", "H -0.157 0.819 2.612", "H 2.463 1.657 1.341", "H 1.591 3.256 2.888", "H 1.197 3.540 0.547", "H 2.137 -1.532 -3.191", "H 0.119 1.260 -1.981", "H 1.776 -2.245 -1.844", "H -0.766 -2.708 -1.622", "H -1.878 -1.720 -1.188", "H -2.397 2.234 0.069"]}, "run_times": ["search by a learned potential (OrbMol-v2) plus a model of solvation (27 atoms): 877 s on 32 vCPUs (AMD EPYC).", "convergence of saddles, with the descents to their ends, by B3LYP-D4 in C-PCM water, in PySCF, 12 runs (27 atoms): 55 to 874 s each on 8 vCPUs (AMD EPYC).", "relaxation of the lowest candidates by B3LYP-D4 in C-PCM water, in PySCF, 5 runs (27 atoms): 232 to 392 s each on 8 vCPUs (AMD EPYC, Intel Xeon).", "vibrations by B3LYP-D4 in C-PCM water, in PySCF, 7 runs (17 to 27 atoms): 126 to 1,033 s each on 16 vCPUs (AMD EPYC, Intel Xeon).", "def2-TZVPD single points in PySCF, in four functionals in SMD water, and in ωB97M-V also in C-PCM and a vacuum, 15 runs (2 to 27 atoms): 11 to 1,067 s each on 4 vCPUs (AMD EPYC, Intel Xeon).", "search by a learned potential (OrbMol-v2) plus a model of solvation, 3 runs (10 to 17 atoms): 122 to 175 s each on 16 vCPUs (AMD EPYC, Intel Xeon).", "relaxation of the lowest candidates by B3LYP-D4 in C-PCM water, in PySCF, 5 runs (2 to 17 atoms): 12 to 254 s each on 4 vCPUs (AMD EPYC, Intel Xeon).", "vibrations by B3LYP-D4 in C-PCM water, in PySCF, 4 runs (2 to 11 atoms): 7 to 154 s each on 4 vCPUs (AMD EPYC, Intel Xeon).", "search by a learned potential (OrbMol-v2) plus a model of solvation, 2 runs (2 to 8 atoms): 11 to 21 s each on 4 vCPUs (AMD EPYC, Intel Xeon)."]}